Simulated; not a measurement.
{"formula": "CsNaNpTe3", "space_group": "P2_1/m", "property": "orbital make-up of the electronic states", "method": {"name": "r²SCAN+rVV10, with Löwdin's projections of the states", "program": "our DFT code", "known_error": "In our tests on 61 crystals, our DFT code and VASP agreed within 0.05 eV on a centre and 1 point on a share nine times in ten, but another choice of orbitals often changes a share by 10 to 60% of itself, and typically moves a centre by 0.1 eV, or by 0.3 for an early metal's d and 0.7 for a metal's p."}, "notes": ["Our DFT code projects the states on free atoms' orbitals, made orthogonal by Löwdin's method, and our own script averages over energy, so counts and shares are approximate.", "A shell's centre is the mean energy of the middle 80% of its filled states, over all its element's atoms, and its marks are the means around their 10% and 90% points. Its count includes its share of the bonds, so a formally empty shell has one too.", "Energies are from the valence-band top, and states are counted down to −12 eV, or −17 for Cs 5p, Np 6d, Te 5s and Te 5p. A shell may have gaps between its marks, so its centre is a mean and needn't be a level. Weight in a distant band can pull a mark far out, and the centre too.", "In reality the 5f states of Np are much changed by spin–orbit coupling and by correlation, which are left out, so their figures are only a rough guide.", "The shares of the highest filled and the lowest empty state are means over any states that are degenerate with them. Those within 0.3 eV can differ, since a flatter band nearby can outweigh that state.", "The rest of the states lies in shells that aren't named, such as most elements' outer s, or in no orbital, as between the atoms. Most metals' empty p shells aren't projected on, so their neighbours' counts and shares take in part of that weight.", "The empty d shell of Cs isn't projected on, so the other atoms' shares take in part of that weight.", "The d shell of Np is wide enough to take in part of the neighbours' states, so its weight in the filled states can be too high.", "These states are calculated without spin–orbit coupling, which would split Cs 5p and Te 5p.", "The remaining notes are on the crystal's structure and ground state.", "A partly filled 5f shell has several states in r²SCAN, and a calculation can end in one that is up to 0.1 eV per atom above the lowest, with another gap and another ranking of the magnetic orders.", "The ground state's moments on neptunium are the spins alone, without the orbital moments that spin–orbit coupling brings. The real moments on neptunium, and their order, may be quite different, or they may vanish.", "With moments on an open 5f shell, the gap in r²SCAN+rVV10 was typically one to two thirds of HSE06's in our tests, both without spin–orbit coupling, which may narrow them.", "r²SCAN+rVV10 can choose the wrong magnetic order, or give one to a crystal that really has none."], "caution": "The crystal's structure or ground state is in some doubt; see the notes after the results.", "structure": {"cell": {"a": 9.654, "b": 4.668, "c": 11.012, "beta": 108.1}, "sites": [["Cs", "2e", 0.2337, 0.25, 0.2717], ["Na", "2e", 0.0712, 0.25, 0.6025], ["Np", "2e", 0.6818, 0.25, 0.1453], ["Te", "2e", 0.1199, 0.25, 0.8842], ["Te", "2e", 0.532, 0.25, 0.8554], ["Te", "2e", 0.749, 0.25, 0.431]], "relaxed_in": "r²SCAN+rVV10", "starting_structure": "a calculated one from the Alexandria database"}, "values": {"filled_shells": {"Cs 5p": {"electrons_per_atom": 6.0, "centre_eV": -8.19, "lower_mark_eV": -8.3, "upper_mark_eV": -8.1}, "Np 6d": {"electrons_per_atom": 2.3, "centre_eV": null, "lower_mark_eV": null, "upper_mark_eV": -0.8}, "Np 5f": {"electrons_per_atom": 4.0, "centre_eV": -0.85, "lower_mark_eV": -1.5, "upper_mark_eV": -0.3}, "Te 5s": {"electrons_per_atom": 1.7, "centre_eV": -9.72, "lower_mark_eV": -10.3, "upper_mark_eV": -8.8}, "Te 5p": {"electrons_per_atom": 4.6, "centre_eV": -1.2, "lower_mark_eV": -2.4, "upper_mark_eV": -0.3}}, "shares_within_0.3_eV_of_the_valence_band_top_percent": {"Te 5p": 75, "Np 5f": 20, "Np 6d": 3, "the rest": 2}, "shares_within_0.3_eV_of_the_conduction_band_bottom_percent": {"Np 5f": 82, "Te 5p": 13, "Np 6d": 3, "the rest": 2}, "shares_of_the_highest_filled_state_percent": {"Te 5p": 78, "Np 5f": 14, "Np 6d": 6, "the rest": 1}, "shares_of_the_lowest_empty_state_percent": {"Np 5f": 83, "Te 5p": 11, "Np 6d": 3, "the rest": 3}}, "ground_state": {"method": "r²SCAN+rVV10", "program": "our DFT code", "energy_above_hull_meV_per_atom": 98, "magnetic_order": "antiferromagnetic", "kind_of_order_is_decided_in_this_method": false}, "notes_on_the_results": {"notes": ["Part of Np 6d lies far down, among the s bands, which pull its lower mark down to −9.8 eV, and can pull its centre too, which comes out at −2.56 eV, so neither is given as a value.", "The highest energy at which Cs 5p holds most of the states is −8.04 eV, and the next band begins 5.05 eV above that.", "The remaining notes are on the crystal's structure and ground state.", "The magnetic order is undecided, since the states that were compared may fill their orbitals differently.", "An earlier run with moments ended about 22 meV per atom below the ground state that is given, in a state of the electrons that the final runs didn't find again. So the crystal's energy is probably too high by about that, and the differences between its magnetic orders are in doubt.", "The ground state's band edges weren't searched for again with spin–orbit coupling, so its gap with that may be too wide."]}, "run_times": {"this_property": ["Our DFT code, r²SCAN+rVV10 single point with density of states, with its SCF unconverged (24 atoms, 36 k-points, 6×6×6 k-mesh for the density of states, spin-polarised): 8.4 min on 16 vCPUs (Intel Xeon).", "Our DFT code, r²SCAN+rVV10 single point with density of states (24 atoms, 36 k-points, 6×6×6 k-mesh for the density of states, spin-polarised): 34 min on 32 vCPUs (Intel Xeon).", "Together these used 20 vCPU-hours."]}}